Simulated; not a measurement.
{"property": "binding energies and charge levels of a defect pair", "host": "zinc-blende ZnSe", "formula": "ZnSe", "space_group": "F-43m", "defect": "Al on a site of Zn next to Cl on a site of Se", "symbol": "Al_Zn–Cl_Se", "method": "The defects' values and the gaps are calculated by DFT, and not measured. The main ones are the hybrid HSE06's, with r²SCAN's beside them where those were obtained. The program is the DFT code, a plane-wave PAW code, at 420 eV, with one mean-value k-point in each supercell. In every functional the cell is held at r²SCAN's lattice, and the host's sites and the distances between them are r²SCAN's. At each charge r²SCAN relaxed many starts in the small cell (sites, bonds made or broken, spins and random moves), and the best of those in the main cell. HSE06 then relaxed the best few at the charges that might be stable, with further starts where a carrier might settle on one atom. Charged cells have Kumagai and Oba's correction (Phys. Rev. B 89, 195205), by our own code, with the static permittivity. Band edges are the perfect crystal's in the same functional, a hybrid's from a coarse mesh plus r²SCAN's change to a fine one, and they aren't shifted to the measured gap. As a check of the size, r²SCAN's lowest structures were relaxed again in the large cell. There is no spin–orbit coupling, dispersion term or vibrational energy. Each run's spin is collinear and fixed. Open shells with no net spin were tried only on dangling bonds in a covalent crystal, or where some moments had turned over by themselves. Holes on separate anions were mostly tried only with parallel spins, so their net spin is undecided.", "known_error": "Against 60 measured levels of pairs, most of them in Si and none a deep one in an oxide, this method's HSE06 missed by 0.09 eV on average and by at most 0.42, so close levels or spins may be in the wrong order, and 14 of the 60 came out metastable or at or beyond a band's edge. Against 18 measured binding energies HSE06 missed by 0.21 eV on average and by at most 0.74, nearly always binding too strongly. Other functionals' values weren't checked against measurements. Levels in wide-gap oxides and nitrides are probably less sure, since they move with the share of exact exchange. The large cell moved about 95% of r²SCAN's levels and bindings by 0.09 eV or less, though it tends to move a layered host's further. Searching 61 defects again, with three times the random moves, found a lower state in HSE06 for 5 of them, by 0.2 to 0.5 eV, and at 7 of 183 stable charges.", "definitions": "The two parts are nearest neighbours of their kinds of site, and an interstitial lies beside its partner or on an atom beside it. A binding energy is the separate parts' energy less the pair's, so it's positive where they attract. At a fixed charge the parts share it in the cheapest way that their counted states allow, which may leave a hole (h⁺) or an electron (e⁻) to the crystal. At a given Fermi level each has its own stable charge, and electrons come and go at that level. A neutral defect is the lowest of its neutral state and its charged ones with their carriers given to the crystal, at the band's edge or self-trapped. Each charge has the lowest sites, shape and spin that were found for it, so a level may join states on unlike sites. Levels are thermodynamic. Stable charges, structures and unlabelled values are HSE06's. A level at or just beyond an edge is of a localised state, and may lie inside the real gap, above all where HSE06's is too narrow. Another functional's values are for the same charges, from its own valence band, and may lie outside its own gap. They're left out where no such state was obtained in it, or its lowest isn't counted. A state isn't counted if a carrier has over 30% of its weight spread on the far half of the atoms, so shallow, hydrogen-like levels are missing, and such a donor or acceptor shows as charged across the gap. Nor is one in which the host breaks down at an extreme charge, by joining its anions with more holes than the parts bring or by further atoms leaving their sites, though most that have a milder charge's shape do count, as do most pairs with v_O at +2. Such states weren't searched in full. A state's energy is its cell's less the perfect cell's, with its electrons exchanged at the valence band's top and no reservoir for its atoms. Its nearest atoms are in Å from its middle. An atom's moment is the spin in its share of the cell, which can be a neighbour's dangling bond's. A small v is a vacancy.", "notes_with_values_in_HSE06_unless_they_name_another_method": ["Some of these results are doubtful; see the notes after them."], "band_gap_eV": {"HSE06": 2.42, "r2SCAN": 1.87}, "binding_energies": {"at_fixed_charge": [{"reaction": "Al_Zn(+1) + Cl_Se(+1) → Al_Zn–Cl_Se(+2)", "binding_eV": {"HSE06": -0.51, "r2SCAN": -0.48, "r2SCAN_in_the_large_cell": -0.48}}, {"reaction": "Al_Zn(+1) + Cl_Se(+1) + 2 e⁻ → Al_Zn–Cl_Se(0)", "binding_eV": {"HSE06": 0.19}}], "by_fermi_level_in_HSE06": [{"fermi_level": "the valence band's top", "reaction": "Al_Zn(+1) + Cl_Se(+1) → Al_Zn–Cl_Se(+2)", "binding_eV": {"HSE06": -0.51}}, {"fermi_level": "mid-gap", "reaction": "Al_Zn(+1) + Cl_Se(+1) → Al_Zn–Cl_Se(+2)", "binding_eV": {"HSE06": -0.51}}, {"fermi_level": "the conduction band's bottom", "reaction": "Al_Zn(+1) + Cl_Se(+1) + 2 e⁻ → Al_Zn–Cl_Se(0)", "binding_eV": {"HSE06": 0.19}}], "between_neutral_defects_in_HSE06": {"binding_eV": {"HSE06": 0.19}, "with_their_carriers_in_the_crystal": ["Al_Zn(+1)", "Cl_Se(+1)"]}, "further_apart_in_r2SCAN": {"charge": 2, "about": "Some pairings beyond nearest neighbours, on the nearest pair's kinds of site, each relaxed once at its spin, with no search. A negative energy means that it's bound more strongly.", "pairings": [{"sites_apart_Å": 4.7, "energy_above_the_nearest_pair_eV": {"r2SCAN": -0.17}}]}}, "stable_charges_in_HSE06": [2, 0], "charge_transition_levels": [{"transition": "(+2/0)", "above_valence_band_eV": {"HSE06": 2.07, "r2SCAN": 1.67, "r2SCAN_in_the_large_cell": 1.67}, "below_conduction_band_in_HSE06_eV": 0.35}], "levels_of_metastable_charges_between": [{"transition": "(+2/+1)", "above_valence_band_eV": {"HSE06": 2.41, "r2SCAN": 1.98}, "below_conduction_band_in_HSE06_eV": 0.01}, {"transition": "(+1/0)", "above_valence_band_eV": {"HSE06": 1.73, "r2SCAN": 1.36}, "below_conduction_band_in_HSE06_eV": 0.69}], "parts_alone": {"Al_Zn": {"stable_charges_in_HSE06": [1], "charge_transition_levels": []}, "Cl_Se": {"stable_charges_in_HSE06": [1], "charge_transition_levels": []}}, "states": [{"method": "HSE06", "charge": 2, "stable_for_fermi_levels_eV": [0.0, 2.07], "net_spin_μB": 0, "structure": "One Al lies on a 4-fold site of Zn, with 1 Cl at 2.24 Å and 3 Se at 2.39 Å. One Cl lies on a 4-fold site of Se, with 1 Al at 2.24 Å, 3 Zn at 2.95 to 2.96 Å and 3 Se at 3.74 Å. Those two atoms are 2.24 Å apart.", "energy_eV": {"HSE06": 7169.191}, "of_which_Kumagai_Oba_correction_eV": 0.434, "nearest_atoms": ["Al 0.65 0.65 -0.65", "Cl -0.65 -0.65 0.65", "Se 2.00 2.00 0.78", "Se 2.00 -0.78 -2.00", "Se -0.78 2.00 -2.00", "Zn 0.84 -2.45 2.45", "Zn -2.45 0.84 2.45", "Zn -2.45 -2.45 -0.84"]}, {"method": "HSE06", "charge": 1, "stable_for_fermi_levels_eV": null, "net_spin_μB": 1, "structure": "One Cl lies 0.58 Å from a 4-fold site of Se, with 3 Zn at 2.48 to 2.49 Å and 1 Al at 3.06 Å. One Al lies on a 4-fold site of Zn, with 3 Se at 2.45 Å and 1 Cl at 3.06 Å. Those two atoms are 3.06 Å apart. Its largest moments, in μB, are 0.54 on Al and 0.10 on Cl.", "energy_eV": {"HSE06": 7171.601}, "of_which_Kumagai_Oba_correction_eV": 0.098}, {"method": "HSE06", "charge": 0, "stable_for_fermi_levels_eV": [2.07, 2.42], "net_spin_μB": 0, "structure": "One Zn lies between the sites, with 1 Al at 2.48 Å, 2 Se at 2.50 Å and 1 Cl at 2.63 Å. One Cl lies 0.86 Å from a 4-fold site of Se, with 3 Zn at 2.37 to 2.63 Å. One Al lies 0.49 Å from a 4-fold site of Zn, with 3 Se at 2.44 to 2.58 Å and 1 Zn at 2.48 Å. A 4-fold site of Zn is empty, 1.25 Å from the Zn, 2.77 Å from the Cl and 3.69 Å from the Al.", "energy_eV": {"HSE06": 7173.327}, "of_which_Kumagai_Oba_correction_eV": 0, "nearest_atoms": ["Zn 0.31 0.31 -0.75", "Cl -0.03 -0.03 1.84", "Al -1.44 -1.44 -0.72", "Se 2.46 2.46 0.97", "Zn -1.75 1.33 2.74", "Zn 1.33 -1.75 2.74", "Se -0.30 2.51 -1.77", "Se 2.51 -0.30 -1.77", "Se -0.28 -3.22 -1.93", "Se -3.22 -0.28 -1.93", "Se -2.87 -2.87 0.87", "Zn -1.73 1.20 -3.25", "Zn 1.21 -1.73 -3.25"], "next_state_found": {"method": "HSE06", "higher_by_eV": {"HSE06": 0.14}, "net_spin_μB": 0, "structure": "One Cl lies 0.90 Å from a 4-fold site of Se, with 1 Al at 2.39 Å and 2 Zn at 2.49 Å. One Al lies between the sites, with 1 Cl at 2.39 Å, 1 Zn at 2.48 Å and 2 Se at 2.49 Å. A 4-fold site of Zn is empty, 2.52 Å from the Cl and 1.20 Å from the Al. Those two atoms are 2.39 Å apart."}}], "search": {"charges_tried": [-2, -1, 0, 1, 2, 3, 4], "r2SCAN_relaxations_in_the_small_cell": 331, "r2SCAN_relaxations_in_the_main_cell": 33, "HSE06_relaxations": 6}, "host_crystal": {"lattice": "relaxed in r²SCAN", "primitive_cell_Å": ["2.8330 -2.8330 0.0000", "-2.8330 0.0000 -2.8330", "2.8330 2.8330 0.0000"], "atoms_Å": ["Zn 0.0000 0.0000 0.0000", "Se 1.4165 -1.4165 -1.4165"], "static_permittivity_in_r2SCAN_xx_yy_zz": [9.5, 9.5, 9.5], "supercells": {"small": {"atoms": 64, "nearest_image_Å": 11.3}, "main": {"atoms": 216, "nearest_image_Å": 17.0, "matrix": [[-3, 0, 3], [-3, 0, -3], [-3, -6, -3]], "k_point": [0.23, -0.23, -0.25]}, "large": {"atoms": 440, "nearest_image_Å": 23.7}}}, "notes_on_the_results": {"notes_with_values_in_HSE06_unless_they_name_another_method": ["Al_Zn–Cl_Se(0) has more of the host's atoms off their sites than at +2, so its further carriers may be held by the rearranged host as much as by the defect."]}, "run_times": ["search of many r²SCAN relaxations, four at a time, in the small cell, 11 runs (64 atoms): 851 to 3,398 s each on 16 vCPUs (AMD EPYC).", "r²SCAN relaxation, in the main cell: 73 s on 32 vCPUs (AMD EPYC).", "r²SCAN relaxation, in the main cell, 34 runs: 7 to 19 s each on one H100.", "HSE06 band edges, in the primitive cell (2 atoms): 11 s on 32 vCPUs (AMD EPYC).", "r²SCAN band edges, in the primitive cell, 2 runs (2 atoms): 5 to 31 s each on 32 vCPUs (AMD EPYC).", "HSE06 relaxation, in the main cell, 7 runs: 16 to 62 s each on one H100.", "r²SCAN relaxation, in the large cell, 3 runs: 13 to 18 s each on one H100."]}